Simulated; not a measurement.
{"formula": "ScPd2In4", "space_group": "P4/mmm", "property": "core-level shift in X-ray photoemission", "of": {"line": "Pd 3d", "reference": "palladium, in space group 225"}, "method": {"name": "r²SCAN without spin–orbit coupling, with a core electron lifted to the Fermi level on one atom in a supercell of 28 atoms, and the valence electrons relaxed (ΔSCF). Our own script subtracts the reference crystal's result", "program": "VASP 6.6.1", "known_error": "In our tests on 43 lines of metals it missed the measured shifts by 0.3 eV on average, and Pd's and Pt's in intermetallics were about 0.6 too high."}, "notes": ["The sites of Pd are numbered as the structure lists them, and a value without a site is the mean over its atoms.", "A positive shift is a higher binding energy than the reference's. The initial-state part is from the level's depth in the ground state, and the screening part is positive where the hole is screened less well than in the reference. Satellites, vibrations and surfaces are left out.", "The level's depth is from the crystal's own cell, and the screening part from two runs of the supercell with the same settings, with the hole and without. There the hole's atom is a species of its own, and the others may have softer PAW files.", "The reference was calculated at its measured structure."], "structure": {"cell": {"a": 4.548, "c": 6.911}, "sites": [["Sc", "1a", 0, 0, 0], ["Pd", "1b", 0, 0, 0.5], ["Pd", "1c", 0.5, 0.5, 0], ["In", "4i", 0, 0.5, 0.2746]], "relaxed_in": "r²SCAN", "starting_structure": "a calculated one from the Alexandria database"}, "values": {"binding_energy_from_the_fermi_level_eV": 336.52, "binding_energy_shift_eV": 1.44, "initial_state_part_eV": 0.76, "screening_part_eV": 0.68, "binding_energy_from_the_fermi_level_by_site_eV": {"Pd1": 336.84, "Pd2": 336.2}, "binding_energy_shift_by_site_eV": {"Pd1": 1.76, "Pd2": 1.12}, "initial_state_part_by_site_eV": {"Pd1": 1.0, "Pd2": 0.52}, "screening_part_by_site_eV": {"Pd1": 0.76, "Pd2": 0.61}, "counted_from": "the Fermi level", "reference_counted_from": "the Fermi level"}, "ground_state": {"method": "r²SCAN", "program": "our DFT code", "energy_above_hull_meV_per_atom": 19, "magnetic_order": "none"}, "run_times": {"this_property": ["VASP, r²SCAN ground state with its core levels, 2 runs: 15 s (1 atom, 24×24×24 k-mesh) and 2.1 min (7 atoms, 640 k-points) on 16 vCPUs (AMD EPYC).", "VASP, r²SCAN ΔSCF core-level binding energy from a ground state and a core-hole run, 3 runs: from 4.1 min to 6.0 min (both of those: 28 atoms, 75 k-points) on 16 vCPUs (AMD EPYC), summing to 15 min.", "Together these used 4.6 vCPU-hours.", "Its runs, timed or not, include those on its reference."]}}